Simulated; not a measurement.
{"formula": "Ba5IrBi2", "space_group": "Pnma", "property": "electric field gradients and quadrupole couplings", "method": {"name": "r²SCAN+rVV10", "program": "dft", "known_error": "These runs use's own PAW data, which differ from the ground state's."}, "notes": ["Spin–orbit coupling is left out, which can move the gradients at and beside Ir and Bi. In our tests it moved some heavy elements' by next to nothing, and Bi's in Bi₂Se₃ by over half."], "caution": "Some of these results are doubtful; see the notes after them.", "values": {"sites": {"Ba1": {"Vzz_1e21_V_per_m2": 15.2, "asymmetry": 0.18, "isotope": "137Ba", "quadrupole_coupling_size_MHz": 86.5, "highest_NQR_line_MHz": 43.5}, "Ba2": {"Vzz_1e21_V_per_m2": 11.0, "asymmetry": 0.31, "isotope": "137Ba", "quadrupole_coupling_size_MHz": 62.6, "highest_NQR_line_MHz": 31.8}, "Ba3": {"Vzz_1e21_V_per_m2": 10.6, "asymmetry": 0.05, "isotope": "137Ba", "quadrupole_coupling_size_MHz": 60.6, "highest_NQR_line_MHz": 30.3}, "Ba4": {"Vzz_1e21_V_per_m2": 7.2, "asymmetry": 0.83, "isotope": "137Ba", "quadrupole_coupling_size_MHz": 41.1, "highest_NQR_line_MHz": 22.8}, "Ir": {"Vzz_1e21_V_per_m2": -29.0, "asymmetry": 0.02, "isotope": "191Ir", "quadrupole_coupling_size_MHz": 572, "highest_NQR_line_MHz": 286}, "Bi": {"Vzz_1e21_V_per_m2": 13.0, "asymmetry": 0.38, "Vzz_axis": "at 82° to its shortest bond (to Ba)", "isotope": "209Bi", "quadrupole_coupling_size_MHz": 132, "highest_NQR_line_MHz": 21.8}}}, "structure": {"cell": {"a": 13.774, "b": 10.21, "c": 8.932}, "sites": [["Ba", "4c", 0.0027, 0.25, 0.0425], ["Ba", "4c", 0.1928, 0.25, 0.6246], ["Ba", "4c", 0.3015, 0.25, 0.1424], ["Ba", "8d", 0.0713, 0.5126, 0.3163], ["Ir", "4c", 0.0126, 0.25, 0.4405], ["Bi", "8d", 0.1702, 0.0053, 0.9244]], "relaxed_in": "r²SCAN+rVV10", "starting_structure": "a guess, made by putting other elements into another crystal's structure, and relaxing or resizing it with learned potentials"}, "ground_state": {"method": "r²SCAN+rVV10", "program": "dft", "energy_above_hull_meV_per_atom": 0, "magnetic_order": "none"}, "notes_on_the_results": {"notes": ["The gradients are for atoms at rest. Vzz is the tensor's principal value of largest size. A coupling is the size of eQVzz/h, for the isotope's tabulated quadrupole moment Q (Stone, IAEA, INDC(NDS)-0833, 2021, and for Bi arXiv:2503.19488). A site's number counts its element's sites in the structure's order.", "By Löwdin's projections in the DFT code, Bi's p orbital along the axis of Vzz holds 1.28 electrons, and the two across it 1.31 each on average. These counts move charge from anions to cations, so they compare only between sites with like neighbours, and to about 0.03 electron. In our tests an imbalance of under 0.2 electron followed the gradient poorly.", "The gradient at Ir is less sure than the known error says.", "At Ba1, Ba2, Ba3, Ba4 and Ir, a coarser mesh of k-points may change the gradient by up to a quarter, or by 0.04 × 10²¹ V/m² where it is small.", "Where the asymmetry is near 1, Vzz's sign and axis say little."]}, "run_times": {"this_property": ["r²SCAN+rVV10 single point with electric field gradients (32 atoms, 90 k-points): 4.5 min on 4 vCPUs (Intel Xeon).", "r²SCAN+rVV10 single point with electric field gradients on a coarser k-mesh as a check (32 atoms, 54 k-points): 2.6 min on 4 vCPUs (Intel Xeon).", "r²SCAN+rVV10 single point (32 atoms, 72 k-points): 4.1 min on 16 vCPUs (Intel Xeon).", "Together these used 94 vCPU-minutes."]}}